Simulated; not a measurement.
{"formula": "Pt8ZnAl2", "space_group": "C2/m", "property": "orbital make-up of the electronic states", "method": {"name": "r²SCAN, with Löwdin's projections of the states", "program": "our DFT code", "known_error": "In our tests on 61 crystals, our DFT code and VASP agreed within 0.05 eV on a centre and 1 point on a share nine times in ten, but another choice of orbitals often changes a share by 10 to 60% of itself, and typically moves a centre by 0.1 eV, or by 0.3 for an early metal's d and 0.7 for a metal's p."}, "notes": ["Our DFT code projects the states on free atoms' orbitals, made orthogonal by Löwdin's method, and our own script averages over energy, so counts and shares are approximate.", "A shell's centre is the mean energy of the middle 80% of its filled states, over all its element's atoms, and its marks are the means around their 10% and 90% points. Its count includes its share of the bonds, so a formally empty shell has one too.", "In our tests against measurement (in arXiv:1505.05245 and arXiv:2007.11150), r²SCAN put the d states of Zn and Cd 1.6 to 3.2 eV too high.", "Energies are from the Fermi level, and states are counted down to −12 eV, or −17 for Zn 3d and Al 3p. A shell may have gaps between its marks, so its centre is a mean and needn't be a level. Weight in a distant band can pull a mark far out, and the centre too.", "Densities of states are of both spins, and are converged to about 5%, except beside narrow peaks and in dips. Those at the Fermi level are averaged over about 0.1 eV, so beside a steep edge they take in its tail.", "The rest of the states lies in shells that aren't named, such as most elements' outer s, or in no orbital, as between the atoms. Most metals' empty p shells aren't projected on, so their neighbours' counts and shares take in part of that weight.", "These states are calculated without spin–orbit coupling, which would split Pt 5d."], "values": {"filled_shells": {"Pt 5d": {"electrons_per_atom": 9.1, "centre_eV": -3.48, "lower_mark_eV": -6.1, "upper_mark_eV": -1.0}, "Zn 3d": {"electrons_per_atom": 10.0, "centre_eV": -7.29, "lower_mark_eV": -7.6, "upper_mark_eV": -6.1}, "Al 3p": {"electrons_per_atom": 2.2, "centre_eV": -5.03, "lower_mark_eV": -8.2, "upper_mark_eV": -1.4}}, "states_at_the_fermi_level_per_eV_per_atom": 0.62, "mean_states_per_eV_per_atom_in_ranges_from_the_fermi_level": {"−1.5 to 0 eV": 0.82, "−0.3 to 0 eV": 0.64, "0 to 0.3 eV": 0.52, "0 to 1.5 eV": 0.37}, "shares_at_the_fermi_level_percent": {"Pt 5d": 81, "Al 3p": 5, "the rest": 13}, "states_at_the_fermi_level_per_eV_per_atom_of_its_element": {"Pt 5d": 0.69, "Zn 3d": 0.01, "Al 3p": 0.18}}, "structure": {"cell": {"a": 13.734, "b": 3.999, "c": 6.225, "beta": 107.13}, "sites": [["Pt", "4i", 0.1007, 0, 0.4684], ["Pt", "4i", 0.1762, 0, 0.934], ["Pt", "4i", 0.3492, 0, 0.7811], ["Pt", "4i", 0.4551, 0, 0.2719], ["Zn", "2a", 0, 0, 0], ["Al", "4i", 0.2779, 0, 0.3462]], "relaxed_in": "r²SCAN", "starting_structure": "a calculated one from the Alexandria database"}, "ground_state": {"method": "r²SCAN", "program": "our DFT code", "energy_above_hull_meV_per_atom": 80, "magnetic_order": "none"}, "notes_on_the_results": {"notes": ["Within 1.5 eV of the Fermi level the density of states, per eV and atom and averaged over about 0.1 eV, is highest (1.16) at −1.45 eV. Within 1.5 eV of the Fermi level it is lowest (0.28) at the upper end of that range."]}, "run_times": {"this_property": ["Our DFT code, r²SCAN single point with density of states (11 atoms, 486 k-points, 3,179-point k-mesh for the density of states): 2.2 min on 16 vCPUs (Intel Xeon)."]}}